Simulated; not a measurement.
{"formula": "Li4MoO5", "space_group": "P-1", "property": "spin–orbit splittings at the band edges", "method": {"name": "r²SCAN with spin–orbit coupling", "program": "dft", "known_error": "In our tests on 11 semiconductors with no atom heavier than tellurium, r²SCAN's split-off energies were typically 5% under the measured ones (in Carrier and Wei, arXiv:cond-mat/0403409), while its gaps are usually too narrow, and its spin splittings have had only one test against measurement (Sakano et al., arXiv:1205.3005)."}, "notes": ["The bands, and so the gap, were made self-consistent with spin–orbit coupling, with no atom moved.", "The crystal has an inversion, which with time reversal keeps every level twofold, so no band's spins are split.", "Coordinates of k are in the reciprocal axes of the conventional cell.", "The remaining notes are on the crystal's structure and ground state.", "A real form can lie above another if it is made at high pressure or temperature. DFT can also misrank two forms, as r²SCAN puts rutile above anatase, and hcp Co above bcc.", "In a wide-gap oxide of Ti, V, Nb, Ta, Mo or W, the gap in r²SCAN is typically 0 to 15% below the measured edge of absorption, by our tests."], "values": {"r²SCAN_gap_without_the_coupling_eV": 3.14, "r²SCAN_gap_with_the_coupling_eV": 3.14, "valence_top_at": "near k = (0.13, 0.46, −0.04)", "conduction_bottom_at": "near k = (0.29, 0.33, −0.37)", "valence_spin_splitting_meV": 0, "valence_spin_splitting_coefficient_α_eV_Å": 0, "conduction_spin_splitting_meV": 0, "conduction_spin_splitting_coefficient_α_eV_Å": 0}, "structure": {"cell": {"a": 5.045, "b": 5.111, "c": 7.652, "alpha": 107.93, "beta": 102.26, "gamma": 101.52}, "sites": [["Li", "1a", 0, 0, 0], ["Li", "1f", 0.5, 0, 0.5], ["Li", "2i", 0.0784, 0.1872, 0.703], ["Li", "2i", 0.1878, 0.3844, 0.3886], ["Li", "2i", 0.2809, 0.6046, 0.0986], ["Mo", "2i", 0.3979, 0.7678, 0.7824], ["O", "2i", 0.0755, 0.6069, 0.8447], ["O", "2i", 0.1696, 0.8125, 0.5753], ["O", "2i", 0.2759, 0.0129, 0.2479], ["O", "2i", 0.3688, 0.1782, 0.9595], ["O", "2i", 0.4504, 0.4259, 0.6614]], "relaxed_in": "r²SCAN", "starting_structure": "a measured one from the Crystallography Open Database"}, "ground_state": {"method": "r²SCAN", "program": "dft", "energy_above_hull_meV_per_atom": 11, "magnetic_order": "none"}, "notes_on_the_results": {"notes": ["Without the coupling, neither edge is a threefold level that lies clear of the other bands, so no split-off energy is given.", "The remaining notes are on the crystal's structure and ground state.", "The crystal lies 11 meV per atom above another structure of this formula, one from OQMD in space group C2/c."]}, "run_times": {"this_property": ["r²SCAN+SOC single point with band energies (20 atoms, 60 k-points, with a search for the band edges over many further k-points): 15 s on 16 vCPUs (AMD EPYC)."]}}